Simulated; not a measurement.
{"formula": "Sn2VI6", "space_group": "C2/m", "property": "one free layer's structure and bands, and the energy to peel it off the crystal", "method": {"name": "r²SCAN+U+rVV10 (U = 1 eV on V), with HSE06 for the gap that is marked so", "program": "dft", "known_error": "Layers with moments or a Hubbard U are all but untested against measurement, and in our tests of r²SCAN+rVV10 on others its exfoliation energies lay within the wide scatter of measurements for three crystals and 35% under the one measurement for a fourth, the gaps of 11 monolayers were on average a fifth narrower than tunnelling spectra give on a substrate (which itself narrows them), and the ionisation energies of three dichalcogenides were within 0.15 eV of the usual values on a substrate, so that with the narrow gaps their affinities came out 0.4 to 0.6 eV too large, while wide-gap BN's ionisation energy was 1.5 eV too small. Those tests were all without HSE06."}, "notes": ["Here k is in the reciprocal vectors of the layer's cell.", "The layer's gap and levels depend on the Hubbard U, and on the program: in our tests on three such layers, two programs' gaps differed by 0.03 to 0.5 eV.", "The layer's other figures leave out spin–orbit coupling.", "The free layer keeps the order of spins that it has within the crystal, and no other was tried.", "The shortest contact between the crystal's layers is I–I.", "The layer was relaxed with about 14 Å of vacuum between its images, keeping its symmetry, and wasn't tested for distortions or unstable vibrations. Its cell is converged to about 0.3% by its stress, with any steps made between relaxations in fixed cells.", "The space group and the ground state are the bulk crystal's, as are the sizes of the errors in the later notes, though their warnings about the method hold for the layer too.", "The remaining notes are on the crystal's structure and ground state.", "In our tests on five chlorides and bromides, the gap in r²SCAN with a U was up to 1.5 eV too narrow.", "With spin–orbit coupling a gap in r²SCAN+U+rVV10 is usually too narrow, so it needn't be nearer the real one than the gap without.", "r²SCAN+U+rVV10 can choose the wrong magnetic order, or give one to a crystal that really has none."], "caution": "Some of these results are doubtful; see the notes after them.", "values": {"exfoliation_energy_meV_per_Å2": 11.6, "exfoliation_energy_meV_per_atom": 64, "exfoliation_energy_from_a_better_stacking_meV_per_Å2": 12.2, "layer_band_gap_eV": 2.36, "layer_gap_is_direct": null, "layer_least_direct_gap_within_one_spin_eV": 2.44, "layer_least_direct_gap_at": "Γ", "layer_band_gap_hse06_eV": 2.74, "layer_band_gap_with_spin_orbit_eV": 2.24, "layer_ionisation_energy_eV": 5.64, "layer_electron_affinity_eV": 3.28, "layer_magnetic_order": "ferromagnetic", "layer_net_moment_μB_per_formula_unit": 3.0, "layer_thickness_between_outermost_nuclei_Å": 3.9, "layer_strain_when_freed_percent": 0.0, "layer_spacing_in_the_crystal_Å": 7.03, "shortest_contact_between_layers_Å": 4.13}, "structure": {"free_layer": {"layer_group_in_its_standard_setting": "c2/m11", "cell": {"a": 4.306, "b": 11.627, "gamma": 100.67}, "columns": ["element", "x", "y", "height_Å", "moment_within_its_sphere_μB"], "atoms": [["Sn", 0.3342, 0.6684, -0.004, 0.01], ["Sn", 0.6658, 0.3316, 0.004, 0.01], ["V", 0.0, 0.0, 0.0, 2.71], ["I", 0.2203, 0.4406, -1.95, 0.0], ["I", 0.9006, 0.8012, -1.763, -0.01], ["I", 0.5491, 0.0982, -1.615, -0.02], ["I", 0.4509, 0.9018, 1.615, -0.02], ["I", 0.0994, 0.1988, 1.763, -0.01], ["I", 0.7797, 0.5594, 1.95, 0.0]], "relaxed_in": "r²SCAN+U+rVV10 (U = 1 eV on V)"}, "bulk_crystal": {"cell": {"a": 16.088, "b": 4.306, "c": 10.285, "beta": 103.96}, "sites": [["Sn", "4i", 0.3349, 0, 0.6676], ["V", "2a", 0, 0, 0], ["I", "4i", 0.017, 0, 0.2859], ["I", "4i", 0.3106, 0, 0.3463], ["I", "4i", 0.3748, 0, 0.9799]], "relaxed_in": "r²SCAN+U+rVV10 (U = 1 eV on V)", "starting_structure": "a calculated one from the Alexandria database"}}, "ground_state": {"method": "r²SCAN+U+rVV10", "program": "dft", "energy_above_hull_meV_per_atom": 20, "magnetic_order": "ferromagnetic", "kind_of_order_is_decided_in_this_method": false}, "notes_on_the_results": {"notes": ["By an estimate from runs of rigid layers, the crystal would gain 0.6 meV/Å² by sliding its layers to another stacking.", "The layer's gap comes out indirect, with its valence top at a point near k = (0.14, 0.4) and its conduction bottom at Γ, but by under 0.1 eV, too little for the method to settle.", "In HSE06, by the DFT code, at the same positions and without spin–orbit coupling, the layer's gap is 2.74 eV. The crystal's gap in HSE06 is 2.35 eV.", "In the DFT code's r²SCAN+U+rVV10, the layer's gap is 2.24 eV with spin–orbit coupling and 2.36 eV without. The run with the coupling was started with the spins along the layer's normal.", "The remaining notes are on the crystal's structure and ground state.", "The magnetic order is undecided, since the lowest states are too close to rank with confidence.", "The gap depends on the order: in r²SCAN+U+rVV10 and on the same k-points, another state, with opposed spins and no net moment, has a gap that is 0.16 eV wider."]}, "run_times": {"this_property": ["r²SCAN+U+rVV10 single point, 6 runs (9 atoms, spin-polarised): from 45 s (48 k-points) to 54 s (12 k-points, cell with vacuum) on 4 vCPUs (Intel Xeon), summing to 5.0 min.", "r²SCAN+U+rVV10 single point, 4 runs (9 atoms, 48 k-points, spin-polarised): 11 to 23 s each on 16 vCPUs (Intel Xeon), summing to 69 s.", "r²SCAN+U+rVV10 relaxation in a fixed cell, 3 runs (9 atoms, 12 k-points, spin-polarised, cell with vacuum, 4 steps): 17 to 30 s each on 16 vCPUs (Intel Xeon), summing to 75 s.", "r²SCAN+U+rVV10 single point with band energies, 7 runs (9 atoms, spin-polarised, cell with vacuum): from 22 s (12 k-points, bands at 21 k-points) to 71 s (12 k-points, bands at 37 k-points) on 16 vCPUs, summing to 4.7 min.", "HSE06 single point with band energies (9 atoms, 10 k-points, bands at 4 k-points, spin-polarised, cell with vacuum): 48 s on 32 vCPUs (Intel Xeon).", "HSE06 single point with band energies (9 atoms, 25 k-points, bands at 5 k-points, spin-polarised): 36 s on 16 vCPUs (AMD EPYC).", "PBEsol+U single point, 2 runs (9 atoms, spin-polarised): 9 s (10 k-points) and 18 s (5 k-points, cell with vacuum) on 4 vCPUs (Intel Xeon).", "HSE06 single point (9 atoms, 10 k-points, spin-polarised, cell with vacuum): 30 s on 32 vCPUs (Intel Xeon).", "HSE06 single point (9 atoms, 25 k-points, spin-polarised): 17 s on 16 vCPUs (AMD EPYC).", "r²SCAN+U+rVV10+SOC single point with band energies, 2 runs (9 atoms, 10 k-points, cell with vacuum): 30 s (with a search for the band edges over many further k-points) and 56 s (bands at 16 k-points) on 16 vCPUs.", "Together these used 3.6 vCPU-hours."]}}